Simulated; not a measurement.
{"formula": "Ni2NbGa", "space_group": "Fm-3m", "property": "phonon spectrum", "method": {"name": "harmonic phonons by finite displacements in r²SCAN", "program": "The DFT code for the forces and phonopy 4.13 for the interpolation, with our own scripts for the force constants and sums", "known_error": "In our tests on crystals that r²SCAN makes metals without moments, the entropy at 298 K was typically 2% from the measured one and at worst 13% too low (13 crystals), the highest optical frequency at Γ, without any longitudinal shift, typically 4% and at worst 14% (14), and the zone's boundary wasn't tested."}, "notes": ["The force constants are from frozen waves at 6 distinct wavevectors, on a superlattice that is at least 11 Å across. The softest waves were calculated again with more k-points.", "The electrons are smeared by 0.15 eV, which weakens any anomaly that comes from the Fermi surface.", "The sums over the modes are given whether or not the crystal survives to each temperature, and leave out anharmonicity, thermal expansion and the electrons' part.", "The k-points can move a metal's low modes far: in our tests a denser mesh raised one by half in one metal, and made a large imaginary one real in another.", "An instability that the Fermi surface causes between the calculated wavevectors could be missed, as could a weak one to a uniform strain.", "The Debye temperature is that of a Debye spectrum with the same mean frequency, and can lie far from the usual one, which rests on the sound waves.", "The dispersion's lines are in the reciprocal axes of the conventional cell, and run from Γ up to the wave that doubles the primitive cell. A point with * is interpolated, which is least sure for the lowest branches, and can make a real mode imaginary.", "The remaining notes are on the crystal's structure and ground state.", "A real form can lie above another if it is made at high pressure or temperature. DFT can also misrank two forms, as r²SCAN puts rutile above anatase, and hcp Co above bcc."], "values": {"has_imaginary_modes": false, "highest_frequency_cm-1": 241, "optical_frequencies_at_gamma_cm-1": [128, 128, 128, 191, 191, 191, 204, 204, 204], "frequencies_at_zone_boundary_cm-1": {"X": [27, 27, 110, 137, 144, 144, 151, 151, 174, 230, 241, 241], "L": [81, 81, 95, 100, 100, 132, 199, 205, 205, 208, 208, 220]}, "dispersion_cm-1": {"(ζ, 0, 0)": {"ζ = 0": [0, 0, 0, 128, 128, 128, 191, 191, 191, 204, 204, 204], "ζ = 1/4*": [45, 45, 68, 115, 115, 128, 190, 190, 195, 196, 212, 212], "ζ = 1/2": [67, 67, 100, 100, 121, 125, 173, 185, 185, 210, 226, 226], "ζ = 3/4*": [44, 44, 116, 122, 122, 146, 162, 170, 170, 225, 237, 237], "ζ = 1": [27, 27, 110, 137, 144, 144, 151, 151, 174, 230, 241, 241]}, "(ζ, ζ, 0)": {"ζ = 0": [0, 0, 0, 128, 128, 128, 191, 191, 191, 204, 204, 204], "ζ = 1/4*": [23, 63, 96, 110, 114, 128, 187, 188, 197, 202, 208, 216], "ζ = 1/2": [31, 66, 90, 114, 131, 149, 163, 182, 196, 210, 218, 228], "ζ = 3/4*": [28, 79, 111, 117, 120, 137, 143, 161, 194, 233, 233, 234], "ζ = 1": [27, 27, 110, 137, 144, 144, 151, 151, 174, 230, 241, 241]}, "(ζ, ζ, ζ)": {"ζ = 0": [0, 0, 0, 128, 128, 128, 191, 191, 191, 204, 204, 204], "ζ = 1/8*": [27, 27, 72, 116, 124, 124, 188, 193, 193, 205, 205, 208], "ζ = 1/4*": [49, 49, 95, 116, 116, 136, 177, 198, 198, 206, 206, 213], "ζ = 3/8*": [70, 70, 89, 106, 106, 148, 185, 203, 203, 207, 207, 218], "ζ = 1/2": [81, 81, 95, 100, 100, 132, 199, 205, 205, 208, 208, 220]}}, "density_of_states": {"bin_width_cm-1": 20, "percent_of_modes": [0, 2, 6, 8, 7, 9, 14, 8, 8, 10, 12, 15, 0]}, "mean_frequency_cm-1": 149, "mean_frequency_by_element_cm-1": {"Ni": 125, "Nb": 176, "Ga": 171}, "debye_temperature_of_the_mean_frequency_K": 286, "widest_gap_cm-1": 0, "zero_point_energy_meV_per_atom": 27.7, "vibrational_free_energy_meV_per_atom": {"50 K": 27, "100 K": 23, "200 K": 1, "298 K": -31, "600 K": -174, "1000 K": -424}, "vibrational_entropy_J_per_K_mol_atoms": {"50 K": 4.4, "100 K": 13.1, "200 K": 27.1, "298 K": 36.3, "600 K": 53.3, "1000 K": 65.9}, "isochoric_heat_capacity_J_per_K_mol_atoms": {"50 K": 8.3, "100 K": 17.0, "200 K": 22.4, "298 K": 23.7, "600 K": 24.6, "1000 K": 24.8}, "isochoric_specific_heat_at_298_K_J_per_g_K": 0.339, "mean_on_site_force_constant_N_per_m": {"Ni": 63, "Nb": 189, "Ga": 131}, "rms_displacement_along_one_axis_at_298_K_Å": {"Ni": 0.127, "Nb": 0.081, "Ga": 0.085}, "rms_displacement_along_one_axis_at_0_K_Å": {"Ni": 0.054, "Nb": 0.036, "Ga": 0.041}}, "measured": ["Measured: Debye temperature 240 K (Heusler).", "Measured: Debye temperature 240 K (calorimetric, low-temperature specific heat)."], "structure": {"cell": {"a": 5.934}, "sites": [["Ni", "8c", 0.25, 0.25, 0.25], ["Nb", "4a", 0, 0, 0], ["Ga", "4b", 0.5, 0.5, 0.5]], "relaxed_in": "r²SCAN", "starting_structure": "a calculated one from the Materials Project"}, "ground_state": {"method": "r²SCAN", "program": "dft", "energy_above_hull_meV_per_atom": 40, "magnetic_order": "none"}, "notes_on_the_results": {"notes": ["The zone's boundary is listed only where a wave doubles the cell. The softest mode there has 79% of its kinetic energy on Ni and 13% on Nb, and moves the atoms mostly across the wavevector. Ni moves furthest.", "The spectrum has no gap wider than 6 cm⁻¹.", "The remaining notes are on the crystal's structure and ground state.", "The crystal lies 40 meV per atom above another structure of this formula, one from Alexandria in space group P6_3/mmc."]}, "run_times": {"this_property": ["r²SCAN single point, 2 runs (4 atoms): 8 s (3,456 k-points) and 15 s (20×20×20 k-mesh) on 4 vCPUs (AMD EPYC).", "r²SCAN single point, 13 runs: from 21 s (4 atoms, 3,456 k-points) to 1.7 min (16 atoms, 864 k-points) on 16 vCPUs (AMD EPYC), summing to 14 min.", "phonopy, phonon spectrum and thermal properties from given force constants (4 atoms): 2 s on 4 vCPUs (AMD EPYC).", "phonopy, phonon density of states from given force constants (4 atoms): 2 s on 4 vCPUs (AMD EPYC).", "phonopy, phonon dispersion from given force constants (4 atoms): 2 s on 4 vCPUs (AMD EPYC).", "Together these used 3.7 vCPU-hours."]}}